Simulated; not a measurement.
{"formula": "Ti6Pd5Sn", "space_group": "Cmmm", "property": "magnetic ordering temperature, exchange couplings and magnons", "method": {"name": "r²SCAN linear response, with a classical Monte Carlo", "program": "The DFT code and UppASD 6.0.2"}, "notes": ["The spins are turned slightly, with all the electrons free to relax, and the energy is mapped on E = −Σ J e·e over pairs of unit vectors, so a positive J favours parallel spins.", "The model leaves out anisotropy, which can hold a collinear order against a small gain.", "The Curie–Weiss temperature is much rougher than an ordering temperature, and can have the wrong sign where couplings compete.", "A coupling's neighbours are the number of such pairs that an atom of its first site has, on average.", "An element's sites are numbered as they come in the structure.", "The values leave out spin–orbit coupling.", "The remaining notes are on the crystal's structure and ground state.", "r²SCAN can give a metal moments that are too large, or that the real one lacks, and can choose the wrong order."], "caution": "The crystal's structure or ground state is in some doubt; see the notes after the results.", "structure": {"cell": {"a": 3.995, "b": 12.083, "c": 7.98}, "sites": [["Ti", "4k", 0, 0, 0.2337], ["Ti", "8n", 0, 0.3301, 0.2445], ["Pd", "2b", 0.5, 0, 0], ["Pd", "4i", 0, 0.1675, 0], ["Pd", "4j", 0, 0.1674, 0.5], ["Sn", "2c", 0.5, 0, 0.5]], "relaxed_in": "r²SCAN", "starting_structure": "a calculated one from the Alexandria database"}, "values": {"neel_temperature_K": 104, "mean_field_temperature_K": 296, "curie_weiss_temperature_K": 272, "model_keeps_the_order": false, "magnon_bandwidth_meV": null, "mean_spins_with_what_they_induce_μB": {"Ti1": 0.88, "Ti2": 0.94}, "chief_couplings": [{"pair": "Ti2–Ti2", "distance_Å": 2.78, "neighbours": 2, "spins": "parallel", "J_meV": 28.5}, {"pair": "Ti2–Ti2", "distance_Å": 3.9, "neighbours": 1, "spins": "opposed", "J_meV": -2.5}, {"pair": "Ti2–Ti2", "distance_Å": 3.99, "neighbours": 2, "spins": "parallel", "J_meV": -5.2}, {"pair": "Ti2–Ti2", "distance_Å": 4.11, "neighbours": 1, "spins": "parallel", "J_meV": -3.8}, {"pair": "Ti1–Ti2", "distance_Å": 2.87, "neighbours": 4, "spins": "parallel", "J_meV": 24.1}, {"pair": "Ti1–Ti2", "distance_Å": 3.99, "neighbours": 2, "spins": "parallel", "J_meV": -5.0}, {"pair": "Ti1–Ti2", "distance_Å": 5.05, "neighbours": 4, "spins": "opposed", "J_meV": -1.6}, {"pair": "Ti1–Ti2", "distance_Å": 5.65, "neighbours": 4, "spins": "parallel", "J_meV": -5.9}, {"pair": "Ti1–Ti1", "distance_Å": 3.73, "neighbours": 1, "spins": "opposed", "J_meV": -3.4}, {"pair": "Ti1–Ti1", "distance_Å": 3.99, "neighbours": 2, "spins": "parallel", "J_meV": -4.0}]}, "ground_state": {"method": "r²SCAN", "program": "dft", "energy_above_hull_meV_per_atom": 38, "magnetic_order": "antiferromagnetic", "kind_of_order_is_decided_in_this_method": false}, "notes_on_the_results": {"notes": ["In this calculation it is a metal.", "All of one atom's couplings add up to: Ti1 +68.2, Ti2 +80.1 meV. In such a sum each counts as positive where it favours this order. The model fades them out between 12 and 24 Å, and each sum is of the faded ones, though the chief couplings are given whole. In the model, parallel spins lie 3.3 meV per spin above this order, with the structure held.", "Cooled in UppASD, the model ends in a spiral or canted state, 0.07 meV per spin below this order. That gain is 0.2% of the cooled state's energy. In that state the Ti2–Ti2 pairs at 4.94 Å that are opposed in this order have a mean cosine of −0.01, and the Ti1–Ti2 pairs at 5.05 Å that are opposed in this order have a mean cosine of −0.06.", "In a classical Monte Carlo (UppASD) the cooled state orders at 104 K, against 296 K in mean field. That state isn't the collinear order that was calculated, but is nearly level with it and has no net moment either, so its temperatures are taken for the crystal's. Moments this small change their size as they turn, which the model leaves out, so the temperatures may be wrong by a factor of two or more. Couplings that oppose this order cancel 48% of those that favour it. The Monte Carlo's figure is sensitive to errors in that share.", "The response is on a k-mesh of 756 points, with a smearing of 0.1 eV.", "A metal's distant couplings converge slowly. In our test on 142 metals of up to 16 atoms, by the force theorem, a k-mesh 1.5 times as fine, with the couplings faded out by 36 Å, changed the mean-field temperature by a median 1%. It changed those stiffnesses and magnon speeds that we would give as values by a median 3%, and one in ten by over 14%, and it reversed the order's stability against small turns in 9 of the metals.", "The remaining notes are on the crystal's structure and ground state.", "The magnetic order is undecided, since the lowest states are too close to rank with confidence."]}, "run_times": {"this_property": ["r²SCAN single point (12 atoms, 96 k-points, spin-polarised, light settings): 30 s on 4 vCPUs (Intel Xeon).", "r²SCAN single point with exchange couplings (12 atoms, 756 k-points, spin-polarised): 6.3 min on 60 vCPUs (Intel Xeon).", "UppASD, classical Heisenberg Monte Carlo temperature scan with the model's ground state and spin waves (6 spins and 5,386 couplings per cell, supercells of some thousands of spins): 7.8 min on 4 vCPUs (AMD EPYC).", "Together these used 6.9 vCPU-hours."]}}